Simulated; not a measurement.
{"film": "amorphous In–Ga oxide (In:Ga = 1:2)", "defect": "one F in place of an O", "series": "F atoms in place of O in amorphous In–Ga oxide (In:Ga = 1:2), from site to site", "method": "Plane-wave PAW DFT in our DFT code, at the one k-point (¼, ¼, ¼) and at the film's own fixed lattice. r²SCAN found the structures, with the middle of a smooth cutoff at 330 eV in the searches and then at 540 eV. HSE06, DD-PBE0 and HISS are single points at those structures, at 510 eV. DD-PBE0 has 1/ε∞ = 0.284 of exact exchange, by the film's calculated ε∞, and HISS is a double range-separated hybrid. An even number of electrons was relaxed without spin, and then tested for a lower magnetic state in r²SCAN, but not in the hybrids. \"HSE06, relaxed\" is no single point, but has each structure converged again in HSE06. At each charge DFT relaxed starting structures about the site. Where a first round of those gave a form of the wanted sort, with an even number of electrons, a learned potential proposed more. The lowest form of that sort was taken, which needn't be the lowest in the cell. Where hops were searched, it then settled, step by step, into any lower minimum that it reaches with its charge kept, either over less than 0.2 eV or, if that minimum is no hop away, by a way no higher than its lowest hop. The film wasn't annealed about it. At +1 it's the ion F⁻ at the chosen O's site, or within 2.5 Å of it. At −1, r²SCAN searched for a form that traps two further electrons on metals, of which one lies within 4.2 Å of that site or of the ion. Where there is none, or the level (+1/−1) lies over the conduction edge, it's a shallow donor as far as this search shows, and any such trap is at most metastable. Its starts had the ion at or beside its site, so that form and level are for an ion that has had no time to diffuse away. Parting into a neutral vacancy and a distant ion is often lower, and is estimated apart, where both were calculated. That adds the vacancy's formation energy to that of the added ion that is its cell's lowest in r²SCAN, with no interaction or barrier. Charge 0 wasn't searched, since all three traps of one electron that we tested gave it to the band in a larger cell. A formation energy has the Fermi level at the same method's conduction edge, counts F from ½F₂ and O from ½O₂ at rest, and has Kumagai and Oba's correction for a charge's images. A level (q/q′) is the Fermi level at which those charges' lowest forms tie. Unless they say otherwise, levels are counted from the same method's conduction edge in the perfect cell, with its atoms at rest, so a positive one is in the band. The valence edge is that cell's highest filled level, and a level under it means that the holes would rather be in the band. Two charges' forms may lie at different places, and what is calculated from both then includes the energy of that move. The edges are from a 2×2×2 mesh through Γ. Electrons that spread over more than a quarter of the atoms are the band's, and give no value. Atoms' charges and spins, lengths and harmonic wavenumbers are r²SCAN's, the last with all but the defect's own atoms held. A free energy adds the ideal gases, those atoms' modes and an O₂'s spin states, less the chosen O's three modes for each O of the film that those atoms include or replace, and no other change in the film's vibrations or edges. To see whether the glass itself had relaxed, each of r²SCAN's forms was undone and relaxed, which can miss a gain. A form one hop away wasn't, and may include one. It's the end of a hop that was recorded, and others may end lower. In, Ga and Zn count as bonded to O, F or N within 2.65, 2.35 and 2.5 Å, and to Cl within 0.35 more. Two anions are bonded within 2.1 Å, or 2.3 with Cl. A metal's count of O leaves out an added O₂. Its bond to O is broken or made if it passes that length by 0.15 Å on both sides. Coordinates are in Å from the middle of the defect's anions, or from the O that has most of a lone hole, as are a form's distances to the chosen site and to other forms. The film's change leaves out any atom that is added or taken out, with its bonds.", "film's_making": "The film is modelled by 8 cubic, periodic and stoichiometric cells of 180 atoms, with no surface and no hydrogen of their own. A learned potential cooled each from a melt, at 10 K/ps from 1,900 to 700 K, at no pressure. r²SCAN relaxed the cells to zero pressure, though a cube keeps a shear stress of about 1 GPa, and aged them: it put a vacancy (neutral, and +2) or a proton at each O, or a hydride beside each metal atom, relaxed, undid that and relaxed again, and kept any form that was over 0.04 eV lower with no O–O or metal–metal bond. A wider search can still find lower ones. A sputtered or ALD film isn't made so, and its structure may differ.", "known_errors": "At 30 sites of ten such defects in three compositions, r²SCAN's search was repeated with up to twice the starts and other random shakes. Of their 55 forms, 51 kept their energy within 0.05 eV. The other four differed by 0.3 to 0.5 eV (20 to 35% of r²SCAN's mean gap), two each way, so a search can miss a lower form. The two that fell were among the five traps beside F or Cl, so the level (+1/−1) may well be too high, there by 0.15 eV. In cells four times as large, relaxed again in r²SCAN at the lower cutoff and with no new search, 55 formation energies moved by 0.13 eV, and 39 levels by 0.12 (root mean squares; both about 9% of that gap). Those of charged added O, of two holes and of two trapped electrons moved by up to 0.5. At the same structures, 16 r²SCAN levels differed in VASP by 0.04 eV, and 47 formation energies by 0.08 (root mean squares; 3 and 6% of that gap). From each method's conduction edge, 27 two-electron levels of added O, and of N, F or Cl in an O's place, lay on average 0.60 eV higher in r²SCAN than in the RPA with G₀W₀'s edge, and 0.42 higher in HSE06 (20 and 14% of G₀W₀'s gap). DD-PBE0's and HISS's differed from the RPA's by 2 and 4% of it (root mean squares).", "lab_check": "No energy or level of this defect in an amorphous film was compared with a measurement, so those and their trends with composition are unchecked. In crystals, the enthalpies of making ZnF₂ and GaF₃ from their metals' oxides and F₂, with O₂ given off, were compared with measured ones, at 298 K and with r²SCAN's harmonic modes. HSE06's were 2.5% off (0.05 eV for each F; a root mean square), within our bar of 0.2 eV, r²SCAN's and DD-PBE0's 3%, and HISS's 6%. In crystalline In₂O₃ and ZnO, r²SCAN's search found no form that traps further electrons. That agrees with measured films of In₂O₃ and (Mg,Zn)O, in which F is a shallow donor, though most of their F gives no carrier. HSE06's gap of amorphous InGaZnO₄ is 21% under measured ones, and DD-PBE0's and HISS's are 8 to 9% over.", "cell": {"atoms": "In24 Ga48 O108", "side_Å": 13.1, "film's_density_g/cm³": 5.82}, "site": "cell 4, site 120 (Ga3), an O that was chosen at random, apart from its cell's others", "that_O_in_the_perfect_film": {"its_metals_(and_how_many_O_each_has)": "Ga at 1.87 Å (4 O), Ga at 1.88 Å (4 O), Ga at 2.04 Å (6 O)", "Bader_charge_e": -1.31, "electron's_potential_energy_over_the_mean_at_O_eV": -0.26, "atoms_within_3.5_Å_of_it_xyz": "O 0.00 0.00 0.00; Ga -0.05 1.19 1.44; Ga -0.15 0.54 -1.80; Ga 0.90 -1.79 0.37; O 2.50 -0.90 -0.32; O 1.19 -0.84 2.48; Ga 2.66 0.86 -0.77; O 0.26 -2.62 -1.28; O 1.51 1.14 -2.29; O 2.00 2.20 0.24; O -1.73 0.82 2.29; O -1.14 -0.77 -2.65; O -1.10 2.70 0.71; O -0.54 -2.63 1.46; O -1.35 1.89 -2.10; Ga -1.54 -2.30 -1.62; O -3.42 0.41 -0.14; Ga -2.81 1.82 0.94"}, "cell's_gap_eV": {"r²SCAN": 1.86, "HSE06": 2.96, "DD-PBE0": 4.0, "HISS": 3.95, "HSE06, relaxed": 3.01}, "calculated_static_permittivity_in_the_correction": 12.8, "charges": [{"charge": "+1", "starting_structures": "26", "it_is": "a fluoride ion", "its_anions": [{"atom": "F", "its_metals_(and_how_many_O_each_has)": "Ga at 1.98 Å (4 O), Ga at 1.98 Å (3 O)", "Bader_charge_e": -0.79}], "from_the_chosen_site_Å": 0.37, "film's_change": {"furthest_move": "O by 0.77 Å", "move_over_0.5_Å": "3 O", "bonds_broken": "4 Ga–O", "bonds_made": "1 In–O and 2 Ga–O"}, "atoms_within_3.5_Å_xyz": "F 0.00 0.00 0.00; Ga 0.23 1.27 1.50; Ga 0.04 0.36 -1.95; Ga 1.15 -2.27 0.66; O 2.48 -1.10 -0.01; O 1.95 1.87 0.43; O -1.42 0.61 2.33; O -1.14 1.72 -2.02; Ga 2.79 0.59 -0.57; O -0.93 2.62 0.86; O -0.95 -1.01 -2.58; O 1.76 0.86 -2.20; O 0.48 -2.80 -1.07; O 1.36 -1.26 2.60; Ga -2.59 1.57 1.05; O -3.20 0.17 -0.07; Ga -1.30 -2.54 -1.55; O -0.35 -2.97 1.62", "its_own_atoms'_wavenumbers_cm⁻¹": [371, 278, 239], "formation_energy_eV": {"r²SCAN": -0.43, "HSE06": -0.18, "DD-PBE0": 0.24, "HISS": 0.14, "HSE06, relaxed": -0.14}, "of_which_the_images'_correction_in_r²SCAN_eV": 0.11, "to_add_for_a_free_energy_eV": {"against": "1 bar of F₂ and 0.2 bar of O₂", "100 °C": -0.06}}, {"charge": "−1", "starting_structures": "45, of which 27 shared their charge with a band, or had no bond to hold it", "it_is": "a fluoride ion, with two electrons trapped near it", "its_anions": [{"atom": "F", "its_metals_(and_how_many_O_each_has)": "Ga at 1.86 Å (3 O), Ga at 2.14 Å (5 O)", "Bader_charge_e": -0.79}], "trapped_electrons": {"of_the_highest_filled_level": "Ga with 3 O has 22% (and gains 0.67 e), In with 5 O has 18% (and gains 0.53 e)", "closest_of_those_metals": "Ga–In at 2.68 Å, against 3.54 in the perfect film"}, "from_the_chosen_site_Å": 0.24, "film's_change": {"furthest_move": "O by 2.52 Å", "move_over_0.5_Å": "2 O and 2 Ga", "bonds_broken": "1 In–O and 2 Ga–O", "bonds_made": "1 In–O and 3 Ga–O"}, "atoms_within_3.5_Å_xyz": "F 0.00 0.00 0.00; Ga -0.04 1.30 1.33; Ga 0.98 -1.89 0.23; O 2.49 -0.87 -0.42; O 1.19 -1.03 2.27; O -1.72 0.73 2.04; O 0.28 -2.43 -1.51; O 1.98 2.19 0.01; Ga 2.64 0.85 -1.02; O -1.13 2.69 0.59; Ga -0.21 1.43 -2.66; O -0.49 -2.73 1.22; Ga -1.48 -1.92 -1.83; O -1.14 -0.34 -2.86; O 1.62 1.07 -2.57; Ga -2.81 1.73 0.73; O 1.01 1.93 2.64", "its_own_atoms'_wavenumbers_cm⁻¹": [440, 248, 205], "trapped_electrons'_Kohn–Sham_level_from_the_conduction_edge_eV": {"r²SCAN": -0.92, "HSE06": -1.59, "DD-PBE0": -2.53, "HISS": -2.21, "HSE06, relaxed": -1.68}, "formation_energy_eV": {"r²SCAN": 1.32, "HSE06": 1.13, "DD-PBE0": 0.72, "HISS": 0.94, "HSE06, relaxed": 1.09}, "of_which_the_images'_correction_in_r²SCAN_eV": 0.09, "to_add_for_a_free_energy_eV": {"against": "1 bar of F₂ and 0.2 bar of O₂", "100 °C": -0.07}}], "between_the_charges'_forms_in_r²SCAN_Å": {"+1 and −1": 0.4}, "levels_from_the_conduction_edge_eV": {"(+1/−1)": {"r²SCAN": 0.88, "HSE06": 0.65, "DD-PBE0": 0.24, "HISS": 0.4, "HSE06, relaxed": 0.62}}, "stablest_of_these_charges_at_the_conduction_edge,_before_any_hop": {"r²SCAN": "+1", "HSE06": "+1", "DD-PBE0": "+1", "HISS": "+1", "HSE06, relaxed": "+1"}, "those_methods_agree_on_it": true, "formation_energy_of_this_site's_bare_vacancy,_before_any_settling_elsewhere,_by_charge_eV": {"+2": {"r²SCAN": 3.9, "HSE06": 4.02, "DD-PBE0": 4.92, "HISS": 4.99, "HSE06, relaxed": 4.06}, "0": {"r²SCAN": 4.52, "HSE06": 4.3, "DD-PBE0": 4.36, "HISS": 4.68, "HSE06, relaxed": 4.3}}, "energy_of_filling_it_from_½F₂,_with_electrons_at_the_conduction_edge_eV": {"from charge 0 to +1": {"r²SCAN": -4.95, "HSE06": -4.48, "DD-PBE0": -4.12, "HISS": -4.54, "HSE06, relaxed": -4.44}, "from charge +2 to +1": {"r²SCAN": -4.33, "HSE06": -4.2, "DD-PBE0": -4.68, "HISS": -4.85, "HSE06, relaxed": -4.2}}, "if_it_parts_into_that_vacancy_and_a_distant_ion": {"added_ions_compared_in_this_cell": 2, "formation_energy_of_the_lowest_at_−1_eV": {"r²SCAN": -3.25, "HSE06": -3.12, "DD-PBE0": -3.6, "HISS": -3.78, "HSE06, relaxed": -3.15}, "its_sum_with_the_neutral_vacancy's_eV": {"r²SCAN": 1.27, "HSE06": 1.18, "DD-PBE0": 0.76, "HISS": 0.89, "HSE06, relaxed": 1.14}, "that_sum_over_the_searched_form_at_−1_eV": {"r²SCAN": -0.05, "HSE06": 0.05, "DD-PBE0": 0.04, "HISS": -0.04, "HSE06, relaxed": 0.05}, "level_(+1/−1)_with_that_sum,_from_the_conduction_edge_eV": {"r²SCAN": 0.85, "HSE06": 0.68, "DD-PBE0": 0.26, "HISS": 0.38, "HSE06, relaxed": 0.64}}, "notes": ["At charge +1, this is the form into which it settled while its hops were searched, 0.04 eV under the first search's lowest in r²SCAN. ", "At charge +1, the film doesn't go back once the defect is undone, but in r²SCAN stays 0.06 eV over where it began.", "In r²SCAN, HSE06, DD-PBE0, HISS and relaxed HSE06 it's a shallow donor here, unless the ion can leave its site behind, and this form at −1 is at most metastable."], "note_on_the_runs": "A run of rough relaxations has up to four, with the time of all and the steps of the longest.", "run_times": ["rough r²SCAN relaxations of a search, in our DFT code, 37 runs (180 atoms): 124 to 3,389 s each on 4 vCPUs (AMD EPYC, AMD EPYC 9755, Intel Xeon).", "relaxations with a learned potential, and not DFT (180 atoms): 8 s on one shared H100.", "r²SCAN relaxation and single point, in our DFT code, 4 runs (180 atoms): 235 to 936 s each on 8 vCPUs (AMD EPYC 9755, Intel Xeon).", "single points in HSE06, DD-PBE0, HISS, with the search for lower states, in our DFT code, 3 runs (180 atoms): 40 to 46 s each on one H100.", "HSE06 relaxation and single point, in our DFT code, 3 runs (180 atoms): 24 to 29 s each on one H100.", "r²SCAN force constants by finite differences, in our DFT code, 4 runs (180 atoms): 234 to 331 s each on 8 vCPUs (AMD EPYC, AMD EPYC 9755).", "the molecule F₂ in each method, with its modes, in our DFT code (2 atoms): 392 s on 8 vCPUs (Intel Xeon).", "the molecule O₂ in each method, in our DFT code (2 atoms): 44 s on one H200.", "rough r²SCAN relaxations of a search, in our DFT code (180 atoms): 8 s on one H200.", "r²SCAN relaxation and single point, in our DFT code (180 atoms): 12 s on one H200.", "single points in HSE06, DD-PBE0, HISS, with the search for lower states, in our DFT code (180 atoms): 38 s on one H200.", "HSE06 relaxation and single point, in our DFT code (180 atoms): 19 s on one H200.", "single points in r²SCAN, HSE06, DD-PBE0, HISS, with the search for lower states, in our DFT code (180 atoms): 125 s on one H200.", "single points in HSE06, with the search for lower states, in our DFT code (180 atoms): 38 s on one H200."]}